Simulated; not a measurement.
{"formula": "Rh2PdSb", "space_group": "I4/mmm", "property": "Mössbauer parameters", "of": {"nucleus": "121Sb"}, "method": {"name": "r²SCAN", "program": "dft", "known_error": "In our tests its isomer shifts missed 16 measured ones by 0.5 mm/s on average, and its quadrupole couplings missed 83 measured ones of various elements, three of them Sb's, by 10% in the median."}, "notes": ["The parameters are for atoms at rest. Velocities are for the γ ray of 37.13 keV. The coupling is eQVzz, for the ground level's tabulated quadrupole moment Q of −543 mb (Stone, IAEA, INDC(NDS)-0833, 2021).", "The isomer shift is against InSb, from the density at the nucleus by a straight line that is fitted to the measured shifts of 16 sites. In our tests that line put InSb itself at +0.47 mm/s, and not at zero. How well it ranks similar crystals hasn't been tested.", "Spin–orbit coupling is left out, which can move the gradients at and beside Sb. In our tests it moved some heavy elements' by next to nothing, and Bi's in Bi₂Se₃ by over half."], "structure": {"cell": {"a": 4.16, "c": 7.135}, "sites": [["Rh", "4d", 0, 0.5, 0.25], ["Pd", "2a", 0, 0, 0], ["Sb", "2b", 0, 0, 0.5]], "relaxed_in": "r²SCAN", "starting_structure": "a calculated one from the Alexandria database"}, "values": {"sites": {"Sb": {"isomer_shift_mm_per_s": 2.7, "quadrupole_coupling_mm_per_s": 2.05, "Vzz_1e21_V_per_m2": -4.69, "asymmetry": 0, "Vzz_axis": "along c"}}}, "ground_state": {"method": "r²SCAN", "program": "dft", "energy_above_hull_meV_per_atom": 64, "magnetic_order": "none"}, "notes_on_the_results": {"notes": ["By Löwdin's projections, Sb's valence shell holds 1.49 s and 3.21 p electrons, of which the p orbital along the axis of Vzz holds 1.09 electrons, and the two across it 1.06 each on average. These counts move charge from anions to cations, so they compare only between sites with like neighbours, and to about 0.03 electron. In our tests an imbalance of under 0.2 electron followed the gradient poorly. In a few test crystals an s electron was worth about −19 mm/s of shift, and a p electron +1."]}, "run_times": {"this_property": ["r²SCAN single point with electric field gradients (4 atoms, 16,384 k-points): 18 s on 16 vCPUs (AMD EPYC).", "r²SCAN single point with electric field gradients (4 atoms, 6,400 k-points): 16 s on 4 vCPUs (AMD EPYC).", "r²SCAN single point (4 atoms, 3,456 k-points): 23 s on 4 vCPUs (AMD EPYC).", "Together these used 7.4 vCPU-minutes."]}}